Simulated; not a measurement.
{"formula": "SrBr2·2H2O", "space_group": "C2/c", "property": "relaxed structure and formation energy", "method": {"name": "r²SCAN", "program": "dft", "known_error": "On oxides and halides in our tests, it missed measured formation enthalpies by 0.07 eV per atom and volumes by 1% on average. Its competing phases and elements may have used any of our builds. Put on one zero, their energies agreed within 0.13 meV per atom in nine of ten, but about one magnetic run in fifty ended in another state."}, "notes": ["A learned potential took the relaxation's first steps, and DFT finished it. No distortion of lower symmetry was looked for, except any that an order of spins or orbitals brings, so the crystal may be unstable against one.", "The hull is built from a list of measured and predicted phases of these elements, in the same method. Most of those were relaxed by a learned potential and then loosely by DFT, which in a few left the potential's cell as it was.", "The formation energy leaves out zero-point energy, which matters with so much hydrogen.", "A label such as H1 counts that element's sites, in the structure's order.", "Our list of phases has no other structure of this formula, so none was compared.", "The gap in r²SCAN is typically 20 to 30% too narrow, by our tests."], "values": {"formation_energy_eV_per_atom": -1.533, "energy_above_hull_meV_per_atom": 0, "cohesive_energy_eV_per_atom": 3.7, "band_gap_eV": 4.89, "gap_is_direct": false, "least_direct_gap_eV": 4.92, "density_g_per_cm3": 3.48, "volume_Å3_per_atom": 15.03, "magnetic_order": "none", "dimensions_of_bonding": 3, "is_polar": false, "nearest_neighbours_Å": {"O–H": 0.98, "H–Br": 2.31, "Sr–O": 2.63}, "neighbours": {"Sr": "4 O (2 at 2.63 and 2 at 2.70 Å) and 4 Br (2 at 3.18 and 2 at 3.19 Å)", "O": "2 H at 0.98 Å (103° apart) and 2 Sr at 2.63 and 2.70 Å (Sr–O–Sr 108°)", "H1": "1 O at 0.98 Å, facing 1 Br at 2.61 Å (O–H···Br 153°)", "H2": "1 O at 0.98 Å, facing 1 Br at 2.31 Å (O–H···Br 157°)", "Br": "1 H at 2.31 Å (bonded to another atom) and 2 Sr at 3.18 and 3.19 Å (Sr–Br–Sr 140°)"}, "lowest_mixture_of_other_formulas": [{"formula": "SrBr2·H2O", "space_group": "Pnma", "share_of_atoms": 0.533, "formation_energy_eV_per_atom": -1.769, "structure_is_from": "the Materials Project"}, {"formula": "SrBr2·6H2O", "space_group": "P321", "share_of_atoms": 0.467, "formation_energy_eV_per_atom": -1.261}], "energy_above_that_mixture_meV_per_atom": -1}, "measured": ["Measured on SrBr2(H2O)2 (phase not stated): formation enthalpy -1330 kJ/mol (single crystal)."], "structure": {"cell": {"a": 9.749, "b": 6.985, "c": 8.125, "beta": 102.15}, "sites": [["Sr", "4e", 0, 0.1045, 0.25], ["O", "8f", 0.0135, 0.2122, 0.9437], ["H", "8f", 0.0702, 0.285, 0.6067], ["H", "8f", 0.0904, 0.2997, 0.9352], ["Br", "8f", 0.2051, 0.4636, 0.3171]], "relaxed_in": "r²SCAN", "before_relaxation": {"source": "a guess, made by putting other elements into another crystal's structure, and relaxing or resizing it with learned potentials", "space_group": "C2/c", "cell": {"a": 10.198, "b": 6.955, "c": 7.967, "beta": 112.56}, "sites": [["Sr", "4e", 0, 0.1004, 0.25], ["O", "8f", 0.0104, 0.2211, 0.944], ["H", "8f", 0.0708, 0.3012, 0.6271], ["H", "8f", 0.0925, 0.3018, 0.9584], ["Br", "8f", 0.2111, 0.4668, 0.3404]]}}, "notes_on_the_results": {"notes": ["Through its 4 O and 4 Br, Sr shares edges with 2 Sr, and corners with 4 Sr.", "The formation energy is relative to fcc Sr (ferromagnetic in r²SCAN, unlike the real metal; the moments lower that metal by about 8 meV per Sr atom), O₂ molecules, H₂ molecules and solid Br₂.", "No moments survive from a start with parallel spins.", "The band gap is indirect, from a point near k = (0.56, 0, 0) to Γ. The least direct gap lies at Γ. Here k is in the reciprocal axes of the conventional cell."]}, "run_times": {"relaxation_and_ground_state": ["The learned potential PET-MAD, first guess at the structure, which DFT may not use (18 atoms): 16 s on 4 vCPUs (AMD EPYC).", "r²SCAN single point (18 atoms, 45 k-points, spin-polarised): 19 s on 4 vCPUs (Intel Xeon).", "r²SCAN single point (18 atoms, 192 k-points): 12 s on 16 vCPUs (Intel Xeon).", "r²SCAN relaxation, 2 runs (18 atoms): 6 s (36 k-points, 2 steps) and 8 s (45 k-points, 11 steps) on 16 vCPUs (Intel Xeon).", "r²SCAN single point with band energies (18 atoms, 36 k-points, bands at 78 k-points): 10 s on 16 vCPUs (Intel Xeon).", "r²SCAN single point with band energies (18 atoms, 36 k-points, bands at 15 k-points): 16 s on 4 vCPUs (Intel Xeon).", "Together these used 13 vCPU-minutes."]}}